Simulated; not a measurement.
{"formula": "KCu2NbSe4", "space_group": "Ama2", "property": "point defect", "of": {"defect": "Ti on Nb's site"}, "method": {"name": "HSE06 supercell at one k-point, with the atoms held where r²SCAN+rVV10 left them after a search in PBEsol, and corrected for its size", "program": "VASP 6.6.1, with our DFT code for the band gap and the permittivities, and pydefect 0.10.1 for the correction"}, "notes": ["Charges from +1 to −1 were calculated, in a supercell of 48 atoms whose images lie 9.5 Å apart. There, at one mean-value k-point, away from Γ, VASP relaxed nine defect structures with PBEsol, and then, with r²SCAN+rVV10, the best at each charge that the defect held. A relaxation stops, often at its first step in the second functional, once it is predicted to gain under 4 meV more in the first or 8 meV in the second, and that gain is counted. One that runs out of steps may have up to 50 meV left. The size correction (after Kumagai and Oba) uses a static permittivity of 8.4 to 14.1 by axis.", "Where Ti has a partly filled d or f shell, its levels are less sure, since its structures and spins come from semilocal functionals, and a hybrid too can misplace such a shell.", "Only the nearest neighbours are listed, so longer bonds may be left out.", "The remaining notes are on the crystal's structure and ground state.", "r²SCAN+rVV10 puts Cu's and Ag's filled d levels too high, so such a compound's gap is typically 0.6 to 1.1 eV too narrow, and can close."], "caution": "Some of these results are doubtful; see the notes after them.", "values": {"host_band_gap_eV": 2.21, "stable_charges": [0, -1], "transition_levels": [{"charges": "0/-1", "above_valence_band_eV": null, "below_conduction_band_eV": null}]}, "structure": {"cell": {"a": 7.62, "b": 18.814, "c": 5.639}, "sites": [["K", "4b", 0.25, 0.1822, 0], ["Cu", "4a", 0, 0, 0.2634], ["Cu", "4b", 0.25, 0.3929, 0.2453], ["Nb", "4b", 0.25, 0.3895, 0.7454], ["Se", "4b", 0.25, 0.2868, 0.4904], ["Se", "4b", 0.25, 0.4972, 0.4972], ["Se", "8c", 0.0089, 0.1076, 0.4964]], "relaxed_in": "r²SCAN+rVV10", "starting_structure": "a measured one from the Crystallography Open Database"}, "ground_state": {"method": "r²SCAN+rVV10", "program": "our DFT code", "energy_above_hull_meV_per_atom": 0, "magnetic_order": "none"}, "notes_on_the_results": {"notes": ["VASP then ran HSE06 on three of the defect's structures and on the perfect cell, with the atoms held. Those are the states that were stable in r²SCAN or might become so, with any other spin that lay lowest in PBEsol but that neither of the two could hold, and the hybrid hasn't tested any other charge. The valence-band top is the perfect cell's highest level, moved by r²SCAN's step from its k-point to the true top, and the gap of 2.2 eV is HSE06's by our DFT code.", "A carrier that is widely spread in r²SCAN isn't shown to be localised in the hybrid. In so small a cell its exchange with itself and the size correction then make its level too deep, so that isn't settled. In our tests such acceptors came out 0.15 to 0.35 eV deeper than measured.", "As the Fermi level rises through the gap, the defect's charge goes from 0 to −1. (0/−1) isn't settled, and came out 0.34 eV above the valence-band top and 1.87 eV below the conduction-band bottom. No positive state was found to be stable in the gap (though the crossing (+1/0) lies only 0.08 eV inside the valence band).", "Counting from the valence-band top, the study from r²SCAN+rVV10's energies, in the same gap, has (0/−1) at 0.16 eV.", "At a charge of −1, it has 4 Se at 2.39 to 2.45 Å and 4 Cu at 2.81 Å, where Nb had 4 Se at 2.41 to 2.46 Å and 4 Cu at 2.82 Å. At a charge of 0, with one unpaired electron and 52% of the atoms' spin on four Se and two Cu, it has 4 Se at 2.37 to 2.45 Å and 4 Cu at 2.82 Å, where Nb had 4 Se at 2.41 to 2.46 Å and 4 Cu at 2.82 Å."], "on_the_method": {"known_error": "Only two deep acceptors' levels were checked, which were 0.06 and 0.13 eV deeper than measured."}}, "run_times": {"this_property": ["Our DFT code, r²SCAN single point, 2 runs (16 atoms): 21 s (24 k-points) and 43 s (120 k-points) on 4 vCPUs (AMD EPYC).", "Our DFT code, r²SCAN single point with band energies (16 atoms, 24 k-points, bands at 50 k-points): 20 s on 16 vCPUs (AMD EPYC).", "Our DFT code, r²SCAN single point with band energies (16 atoms, 24 k-points, bands at 18 k-points): 38 s on 4 vCPUs (AMD EPYC).", "Our DFT code, HSE06 single point with band energies (16 atoms, 36 k-points, bands at 3 k-points): 4.2 min on 16 vCPUs (AMD EPYC).", "Our DFT code, r²SCAN single point with band energies (16 atoms, 48 k-points, bands at 4 k-points): 33 s on 4 vCPUs (Intel Xeon).", "Our DFT code, r²SCAN DFPT Γ-point phonons, permittivity and Born charges with their ground state (16 atoms, 48 k-points, further k-points of its own for the field's response): 1.9 min on 16 vCPUs (AMD EPYC).", "Our DFT code, r²SCAN DFPT Γ-point phonons with their ground state (16 atoms, 162 k-points): 2.4 min on 16 vCPUs (AMD EPYC).", "pydefect, finite-size charge corrections, 14 runs: 2 to 4 s each on 4 vCPUs (AMD EPYC), summing to 38 s.", "Its runs, timed or not, include those on the perfect crystal, and the semilocal search for the defect's structures."]}}